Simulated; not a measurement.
{"formula": "Cs2TiW3O12", "space_group": "R-3m", "property": "effective masses", "method": {"name": "r²SCAN without spin–orbit coupling or phonons, as the bare bands' conductivity masses, averaged over each edge's carriers at 300 K", "program": "The DFT code and BoltzTraP2 26.3.1", "known_error": "In our tests against HSE06 with spin–orbit coupling, r²SCAN's mean masses were 8% off for the electrons of 12 semiconductors and 13% off for the holes of nine, which were mostly too light."}, "notes": ["A carrier's mass is the harmonic mean over directions.", "The distance to the next band is the least at one k-point, among the states within 0.1 eV of the edge.", "Spin–orbit coupling on its heavy atoms can change the masses markedly.", "Coordinates of k are in the reciprocal axes of the conventional cell.", "The remaining notes are on the crystal's structure and ground state.", "The gap in r²SCAN is typically 20 to 30% too narrow, by our tests.", "With spin–orbit coupling a gap in r²SCAN is usually too narrow, so it needn't be nearer the real one than the gap without."], "caution": "Some of these results are doubtful; see the notes after them.", "structure": {"cell": {"a": 7.284, "c": 17.698}, "sites": [["Cs", "6c", 0, 0, 0.371], ["Ti", "3a", 0, 0, 0], ["W", "9d", 0.5, 0, 0.5], ["O", "18h", 0.1232, 0.8768, 0.1879], ["O", "18h", 0.1242, 0.8758, 0.9347]], "relaxed_in": "r²SCAN", "starting_structure": "a calculated one from the Materials Project"}, "values": {"electron_mass_mₑ": 1.3, "electron_masses_by_direction_mₑ": {"in the ab plane": 0.94, "along c": 6.9}, "electron_density_of_states_mass_mₑ": 2.5, "effective_density_of_conduction_states_at_300_K_per_cm3": 1e+20, "conduction_bottom_at": "Γ", "distance_to_the_next_conduction_band_eV": 0.0, "hole_mass_mₑ": 2.6, "hole_masses_by_direction_mₑ": {"in the ab plane": 3.5, "along c": 1.7}, "hole_density_of_states_mass_mₑ": 10, "effective_density_of_valence_states_at_300_K_per_cm3": 7.9e+20, "valence_top_at": "near k = (0.3, 0, 1.49)", "distance_to_the_next_valence_band_eV": 0.0}, "ground_state": {"method": "r²SCAN", "program": "dft", "energy_above_hull_meV_per_atom": 0, "magnetic_order": "none"}, "notes_on_the_results": {"notes": ["Two bands meet at the conduction bottom, to within 5 meV.", "HSE06 puts the valence top at zone-boundary point k = (0, 0, 1.5), so the holes' masses may differ from these."]}, "run_times": {"this_property": ["r²SCAN single point with band energies, 2 runs (18 atoms, 50 k-points): 11 s (bands at 1 k-point) and 20 s (bands at 32 k-points) on 4 vCPUs (Intel Xeon).", "r²SCAN single point with band energies, 5 runs (18 atoms, 50 k-points): from 11 s (bands at 259 k-points) to 43 s (bands at 320 k-points) on 16 vCPUs, summing to 2.2 min.", "BoltzTraP2, band interpolation and Boltzmann transport (18 atoms, 8 bands, 505 irreducible k-points): 14 s on 4 vCPUs (AMD EPYC).", "Together these used 39 vCPU-minutes."]}}